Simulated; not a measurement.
{"formula": "Li3TlTiS4", "space_group": "P-43m", "property": "point defect", "of": {"defect": "S vacancy"}, "method": {"name": "DD-RSH-CAM supercell at one k-point, with the atoms held where r²SCAN+rVV10 left them after a search in PBEsol, and corrected for its size", "program": "VASP 6.6.1, with our DFT code for the band gap and the permittivities, and pydefect 0.10.1 for the correction", "known_error": "Seven anion vacancies' levels were 0.2 eV from measured ones on average."}, "notes": ["Charges from +2 to 0 were calculated, in a supercell of 54 atoms whose images lie 10.5 Å apart. There, at one mean-value k-point, away from Γ, VASP relaxed six defect structures with PBEsol, and then, with r²SCAN+rVV10, the best at each charge that the defect held. A relaxation stops, often at its first step in the second functional, once it is predicted to gain under 4 meV more in the first or 8 meV in the second, and that gain is counted. One that runs out of steps may have up to 50 meV left. The size correction (after Kumagai and Oba) uses a static permittivity of 7.6.", "The remaining notes are on the crystal's structure and ground state.", "The gap in r²SCAN+rVV10 is typically 20 to 30% too narrow, by our tests."], "caution": "Some of these results are doubtful; see the notes after them.", "values": {"host_band_gap_eV": 4.6, "stable_charges": [2, 1, 0], "further_charges_may_be_stable": true, "transition_levels": [{"charges": "+2/+1", "above_valence_band_eV": 0.72, "below_conduction_band_eV": 3.88}, {"charges": "+1/0", "above_valence_band_eV": 3.61, "below_conduction_band_eV": 0.99}]}, "structure": {"cell": {"a": 6.075}, "sites": [["Li", "3c", 0, 0.5, 0.5], ["Tl", "1a", 0, 0, 0], ["Ti", "1b", 0.5, 0.5, 0.5], ["S", "4e", 0.2869, 0.2869, 0.2869]], "relaxed_in": "r²SCAN+rVV10", "starting_structure": "a calculated one, made by putting other elements into a structure from the Materials Project or the Crystallography Open Database and relaxing it with the learned potential PET-OMat"}, "ground_state": {"method": "r²SCAN+rVV10", "program": "our DFT code", "energy_above_hull_meV_per_atom": 75, "magnetic_order": "none"}, "notes_on_the_results": {"notes": ["VASP then ran DD-RSH-CAM on three of the defect's structures and on the perfect cell, with the atoms held. Those are the states that were stable in r²SCAN or might become so, and the hybrid hasn't tested any other charge. The valence-band top is the perfect cell's highest level, moved by r²SCAN's step from its k-point to the true top, and the gap of 4.6 eV is DD-RSH-CAM's by our DFT code. These values leave out spin–orbit coupling, which narrows the ground state's gap by 0.07 eV. DD-RSH-CAM's share of exact exchange falls from 100% at short range to 23% at long range, which is the inverse of the crystal's electronic permittivity, and is half way between at 0.4 Å. Where a band edge is made of d levels whose shell isn't full, DD-RSH-CAM's gap can be far too wide: by 1 to 3 eV in the monoxides from MnO to NiO (Liu et al., 2020, J. Phys.: Condens. Matter 32, 015502). In our tests it is 0.7 eV too wide in TiO₂, whose shell is empty, and in LiCoO₂, whose cobalt has no moment, it is 6.5 eV where HSE06 gives 4.2.", "As the Fermi level rises through the gap, the defect's charge goes from +2 to +1, then 0. (+2/+1) lies 0.72 eV above the valence-band top and 3.88 eV below the conduction-band bottom. (+1/0) lies 3.61 eV above the valence-band top and 0.99 eV below the conduction-band bottom. No negative state was found to be stable in the gap.", "Counting from the valence-band top, the study from r²SCAN+rVV10's energies, in HSE06's gap of 3.6 eV, has (+2/+1) at 0.67 eV; (+1/0) at 2.61 eV. That puts (+2/+1) 2.93 eV and (+1/0) 0.99 eV below HSE06's conduction-band bottom.", "At a charge of +2, its nearest Ti (at first 2.24 Å away) moves about 0.1 Å inwards, and its 3 nearest Li (at first 2.53 Å away) move about 0.85 Å outwards. At a charge of +1, with one unpaired electron and 87% of the atoms' spin on one Ti, its nearest Ti (at first 2.24 Å away) moves about 0.1 Å outwards, and its 3 nearest Li (at first 2.53 Å away) move about 0.5 Å outwards. At a charge of 0, its nearest Ti (at first 2.24 Å away) moves about 0.1 Å outwards, and its 3 nearest Li (at first 2.53 Å away) move about 0.2 Å outwards.", "At a charge of +2, DD-RSH-CAM leaves a force of 0.8 eV/Å, net of any in the perfect cell, on an atom, so that state might gain up to some tenths of an eV by relaxing.", "No run was made at a negative charge, since the search stops where PBEsol shows no level of the defect's own for more electrons, so such a state isn't ruled out.", "In the study in r²SCAN, the last hole at a charge of +2 is bound hardly more deeply, if at all, than one that traps itself in the perfect crystal, which gains 0.55 eV with its self-interaction avoided. So it may belong or pass to the host, and that charge may not be stable."]}, "run_times": {"this_property": ["Our DFT code, r²SCAN DFPT permittivity and Born charges with their ground state (9 atoms, 5×5×5 k-mesh, further k-points of its own for the field's response): 11 s on 16 vCPUs (Intel Xeon).", "Our DFT code, RPA@r²SCAN dielectric matrix at one q-point with its ground state (9 atoms, 4 k-points, 935 empty bands, 150 eV screening cutoff): 14 s on 16 vCPUs (Intel Xeon).", "Our DFT code, DD-RSH-CAM single point (9 atoms, 54 k-points): 32 s on 16 vCPUs (Intel Xeon).", "Our DFT code, DD-RSH-CAM's screened stand-in single point with band energies, 2 runs (9 atoms, 54 k-points, bands at 2 k-points): 46 to 62 s each on 16 vCPUs (Intel Xeon).", "Our DFT code, r²SCAN single point, 2 runs (9 atoms): 7 s (256 k-points) and 8 s (54 k-points) on 4 vCPUs (AMD EPYC).", "Our DFT code, r²SCAN single point with band energies, 3 runs (9 atoms): from 8 s (54 k-points, bands at 19 k-points) to 8 s (5×5×5 k-mesh, bands at 4 k-points) on 4 vCPUs, summing to 24 s.", "Our DFT code, HSE06 single point with band energies, 2 runs (9 atoms, 54 k-points): 23 s (bands at 2 k-points) and 30 s (bands at 1 k-point) on 16 vCPUs (Intel Xeon).", "Our DFT code, r²SCAN DFPT Γ-point phonons, permittivity and Born charges with their ground state (9 atoms, 5×5×5 k-mesh, further k-points of its own for the field's response): 20 s on 16 vCPUs (Intel Xeon).", "pydefect, finite-size charge corrections, 8 runs: 2 to 3 s each on 4 vCPUs, summing to 19 s.", "Its runs, timed or not, include those on the perfect crystal, and the semilocal search for the defect's structures."]}}